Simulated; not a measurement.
{"series": "The ions of MBr(CO)4, in the gas", "what_changes": "the central atom, M", "about": "These values are gathered from the members' own records, and the series may have further members that aren't given here. A pair of members is compared in the methods that have both. The methods disagree on it if two put it in opposite orders, each by more than any stated margin, and it's otherwise too close to tell if one is within that margin. Signs are counted likewise. A percentage is null where the mean size is within the margin. Agreement between methods doesn't show that they're right.", "quantities": [{"quantity": "the vertical ionisation energy, in eV", "methods_and_checks": ["Single points in PySCF, in a triple-zeta basis with diffuse functions (quadruple zeta for CCSD(T)), on ωB97X-D3(BJ) structures, with a shared spin–orbit shift and, unless the value is vertical, zero-point energy. A member may never have been made. The check that follows covers only the members that are marked as within it. On 24 measured vertical ionisation energies of transition metals' compounds (d⁰ and d¹⁰ halides and oxides, metallocenes and two carbonyls), ωB97M-V is off by a mean of 0.22 eV (2.3%), which passes the limit of 5% that was set beforehand, as do its trends."], "members": [{"member": "MoBr(CO)4", "ωB97M-V": 8.32, "PBE0-D3(BJ)": 8.41, "r²SCAN-D4": 8.43, "B2GP-PLYP-D3(BJ)": 8.47}, {"member": "MnBr(CO)4", "note": "The double hybrid lies 0.74 eV outside the other functionals' range for this value. Either side may be wrong, as where one determinant describes a species badly.", "ωB97M-V": 8.84, "PBE0-D3(BJ)": 8.79, "r²SCAN-D4": 8.87, "B2GP-PLYP-D3(BJ)": 9.6}, {"member": "FeBr(CO)4", "ωB97M-V": 8.15, "PBE0-D3(BJ)": 8.36, "r²SCAN-D4": 8.39, "B2GP-PLYP-D3(BJ)": 8.99}, {"member": "RuBr(CO)4", "ωB97M-V": 7.81, "PBE0-D3(BJ)": 7.89, "r²SCAN-D4": 7.9, "B2GP-PLYP-D3(BJ)": 7.9}], "agreement": {"margin": 0.05, "all methods": {"on_each_member's_sign": {"agree": 4, "disagree": 0}, "on_each_pair's_order": {"agree": 5, "disagree": 1}}, "PBE0-D3(BJ) against ωB97M-V": {"on_each_member's_sign": {"agree": 4, "disagree": 0}, "on_each_pair's_order": {"agree": 5, "disagree": 0, "too_close_to_tell": 1}, "mean_difference": 0.0825, "mean_absolute_difference_as_percent_of_the_mean_size": 1.3, "mean_absolute_difference_in_changes_between_members_as_percent_of_their_mean_size": 24.2}, "r²SCAN-D4 against ωB97M-V": {"on_each_member's_sign": {"agree": 4, "disagree": 0}, "on_each_pair's_order": {"agree": 5, "disagree": 0, "too_close_to_tell": 1}, "mean_difference": 0.117, "mean_absolute_difference_as_percent_of_the_mean_size": 1.4, "mean_absolute_difference_in_changes_between_members_as_percent_of_their_mean_size": 19.9}, "B2GP-PLYP-D3(BJ) against ωB97M-V": {"on_each_member's_sign": {"agree": 4, "disagree": 0}, "on_each_pair's_order": {"agree": 5, "disagree": 1}, "mean_difference": 0.46, "mean_absolute_difference_as_percent_of_the_mean_size": 5.6, "mean_absolute_difference_in_changes_between_members_as_percent_of_their_mean_size": 87.7}}}, {"quantity": "the adiabatic ionisation energy, in eV", "methods_and_checks": ["Single points in PySCF, in a triple-zeta basis with diffuse functions (quadruple zeta for CCSD(T)), on ωB97X-D3(BJ) structures, with a shared spin–orbit shift and, unless the value is vertical, zero-point energy. A member may never have been made. Each ion has the lowest form that any start reached. Other isomers weren't searched for, and may lie lower. The check that follows covers only the members that are marked as within it. On 23 measured adiabatic ionisation energies of transition metals' compounds (small oxides, carbonyls, Cp compounds and three monofluorides), ωB97M-V is off by a mean of 0.22 eV (2.9%), which passes the limit of 5% that was set beforehand, as do its trends."], "members": [{"member": "MoBr(CO)4", "note": "The triplet of MoBr(CO)4⁺ lies too close to its singlet to be sure of its spin.", "ωB97M-V": 7.91, "PBE0-D3(BJ)": 7.97, "r²SCAN-D4": 8.03, "B2GP-PLYP-D3(BJ)": 7.94}, {"member": "MnBr(CO)4", "note": "ωB97M-V lies 0.58 eV outside the other functionals' range for this value, so the main value is unsure. In smaller compounds of transition metals where it did so, CCSD(T) usually lay towards the others. In r²SCAN-D4 the adiabatic ionisation energy is above the vertical one, by up to 0.47 eV in electronic energy, which a method's own lowest structures and states couldn't give. These are single points on ωB97X-D3(BJ)'s, so at least one of the two values is poor there.", "ωB97M-V": 7.32, "PBE0-D3(BJ)": 7.9, "r²SCAN-D4": 9.16, "B2GP-PLYP-D3(BJ)": 8.56}, {"member": "FeBr(CO)4", "note": "The quintet of FeBr(CO)4⁺ lies too close to its singlet to be sure of its spin.", "ωB97M-V": 7.91, "PBE0-D3(BJ)": 8.2, "r²SCAN-D4": 8.34, "B2GP-PLYP-D3(BJ)": 8.89}, {"member": "RuBr(CO)4", "ωB97M-V": 7.5, "PBE0-D3(BJ)": 7.61, "r²SCAN-D4": 7.7, "B2GP-PLYP-D3(BJ)": 7.62}], "agreement": {"margin": 0.05, "all methods": {"on_each_member's_sign": {"agree": 4, "disagree": 0}, "on_each_pair's_order": {"agree": 2, "disagree": 3, "too_close_to_tell": 1}}, "PBE0-D3(BJ) against ωB97M-V": {"on_each_member's_sign": {"agree": 4, "disagree": 0}, "on_each_pair's_order": {"agree": 4, "disagree": 1, "too_close_to_tell": 1}, "mean_difference": 0.26, "mean_absolute_difference_as_percent_of_the_mean_size": 3.4, "mean_absolute_difference_in_changes_between_members_as_percent_of_their_mean_size": 79.8}, "r²SCAN-D4 against ωB97M-V": {"on_each_member's_sign": {"agree": 4, "disagree": 0}, "on_each_pair's_order": {"agree": 2, "disagree": 3, "too_close_to_tell": 1}, "mean_difference": 0.647, "mean_absolute_difference_as_percent_of_the_mean_size": 8.5, "mean_absolute_difference_in_changes_between_members_as_percent_of_their_mean_size": 247.2}, "B2GP-PLYP-D3(BJ) against ωB97M-V": {"on_each_member's_sign": {"agree": 4, "disagree": 0}, "on_each_pair's_order": {"agree": 3, "disagree": 2, "too_close_to_tell": 1}, "mean_difference": 0.593, "mean_absolute_difference_as_percent_of_the_mean_size": 7.7, "mean_absolute_difference_in_changes_between_members_as_percent_of_their_mean_size": 206.0}}}, {"quantity": "the adiabatic electron affinity, in eV", "methods_and_checks": ["Single points in PySCF, in a triple-zeta basis with diffuse functions (quadruple zeta for CCSD(T)), on ωB97X-D3(BJ) structures, with a shared spin–orbit shift and, unless the value is vertical, zero-point energy. A member may never have been made. Each ion has the lowest form that any start reached. Other isomers weren't searched for, and may lie lower. The check that follows covers only the members that are marked as within it. On 36 measured adiabatic electron affinities of transition metals' compounds (mostly oxides and carbonyls, with only two halides), ωB97M-V is off by a mean of 0.20 eV (9.8%), which passes the limit of 12% that was set beforehand, as do its trends."], "members": [{"member": "MoBr(CO)4", "ωB97M-V": 3.3, "PBE0-D3(BJ)": 3.54, "r²SCAN-D4": 3.62, "B2GP-PLYP-D3(BJ)": 3.75}, {"member": "MnBr(CO)4", "note": "In the reference determinant of B2GP-PLYP-D3(BJ), MnBr(CO)4⁻ is a mixture of spins (⟨S²⟩ is 1.34, against 0.75 for a pure doublet), which makes B2GP-PLYP-D3(BJ) less sure.", "ωB97M-V": 2.18, "PBE0-D3(BJ)": 2.49, "r²SCAN-D4": 2.67, "B2GP-PLYP-D3(BJ)": 2.04}, {"member": "FeBr(CO)4", "note": "The double hybrid lies 1.03 eV outside the other functionals' range for this value. Either side may be wrong, as where one determinant describes a species badly.", "ωB97M-V": 2.33, "PBE0-D3(BJ)": 2.53, "r²SCAN-D4": 2.88, "B2GP-PLYP-D3(BJ)": 3.92}, {"member": "RuBr(CO)4", "ωB97M-V": 2.67, "PBE0-D3(BJ)": 2.79, "r²SCAN-D4": 2.91, "B2GP-PLYP-D3(BJ)": 3.07}], "agreement": {"margin": 0.05, "all methods": {"on_each_member's_sign": {"agree": 4, "disagree": 0}, "on_each_pair's_order": {"agree": 3, "disagree": 2, "too_close_to_tell": 1}}, "PBE0-D3(BJ) against ωB97M-V": {"on_each_member's_sign": {"agree": 4, "disagree": 0}, "on_each_pair's_order": {"agree": 5, "disagree": 0, "too_close_to_tell": 1}, "mean_difference": 0.218, "mean_absolute_difference_as_percent_of_the_mean_size": 8.3, "mean_absolute_difference_in_changes_between_members_as_percent_of_their_mean_size": 16.5}, "r²SCAN-D4 against ωB97M-V": {"on_each_member's_sign": {"agree": 4, "disagree": 0}, "on_each_pair's_order": {"agree": 5, "disagree": 0, "too_close_to_tell": 1}, "mean_difference": 0.4, "mean_absolute_difference_as_percent_of_the_mean_size": 15.3, "mean_absolute_difference_in_changes_between_members_as_percent_of_their_mean_size": 29.7}, "B2GP-PLYP-D3(BJ) against ωB97M-V": {"on_each_member's_sign": {"agree": 4, "disagree": 0}, "on_each_pair's_order": {"agree": 4, "disagree": 2}, "mean_difference": 0.575, "mean_absolute_difference_as_percent_of_the_mean_size": 24.6, "mean_absolute_difference_in_changes_between_members_as_percent_of_their_mean_size": 141.6}}}, {"quantity": "the peak of the total cross section for ionisation by electrons, in Å²", "methods_and_checks": ["The binary-encounter-Bethe (BEB) model, on PySCF's Hartree–Fock orbitals with its threshold moved to DFT's ionisation energy, or on G₀W₀'s levels from ωB97X-D3(BJ). Both have core potentials beyond Ne. On 1 measured peak cross section of a transition metal's compound, BEB on Hartree–Fock's levels is off by 0.30 Å² (2.0%), but that is too few to judge."], "members": [{"member": "MoBr(CO)4", "BEB on Hartree–Fock's levels": 18.3, "BEB on G₀W₀'s levels": 21.7}, {"member": "MnBr(CO)4", "BEB on Hartree–Fock's levels": 16.4, "BEB on G₀W₀'s levels": 19.5}, {"member": "FeBr(CO)4", "BEB on Hartree–Fock's levels": 16.4, "BEB on G₀W₀'s levels": 19.3}, {"member": "RuBr(CO)4", "BEB on Hartree–Fock's levels": 18.2, "BEB on G₀W₀'s levels": 21.6}], "agreement": {"BEB on G₀W₀'s levels against BEB on Hartree–Fock's levels": {"on_each_member's_sign": {"agree": 4, "disagree": 0}, "on_each_pair's_order": {"agree": 5, "disagree": 0, "too_close_to_tell": 1}, "mean_difference": 3.2, "mean_absolute_difference_as_percent_of_the_mean_size": 18.5, "mean_absolute_difference_in_changes_between_members_as_percent_of_their_mean_size": 24.0}}}, {"quantity": "the mean static electronic polarisability, in Å³", "methods_and_checks": ["ωB97M-V without its VV10 term, in PySCF, with all electrons in x2c-TZVPPall and diffuse functions. The polarisability is the electronic part alone, from the dipole in small static fields. The check that follows covers only the members that are marked as within it. On 16 measured polarisabilities (of hydrides, halides, three metallocenes and OsO4), ωB97M-V is off by a mean of 0.31 Å³ (3.6%), which passes the limit of 6% that was set beforehand, as do its trends."], "members": [{"member": "MoBr(CO)4", "ωB97M-V": 19.9}, {"member": "MnBr(CO)4", "ωB97M-V": 16.4}, {"member": "FeBr(CO)4", "ωB97M-V": 16.3}, {"member": "RuBr(CO)4", "ωB97M-V": 17.8}]}]}